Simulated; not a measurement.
{"formula": "LaNbO4", "space_group": "I4_1/a", "property": "lattice thermal conductivity", "of": {"temperature_K": 300}, "method": {"name": "the phonons' Boltzmann equation with three-phonon, four-phonon and isotope scattering, and wave-like tunnelling between branches, on forces from r²SCAN", "program": "The DFT code, phono3py 4.13 and FourPhonon 1.3, with our own scripts for the force constants", "known_error": "In our test of r²SCAN near 300 K on 44 crystals that are bonded in three dimensions, it lay typically 13% above single crystals' measured values and 50% above polycrystals', and one in ten was off by a factor of 2."}, "notes": ["The crystal is taken as perfectly ordered, and any mixing of its elements on one kind of site, as in a solid solution, would usually lower the conductivity, and greatly if their masses differ widely.", "The conductivity is a mean over directions, for the perfect lattice as it is at 0 K, whether or not that survives to this temperature.", "The force constants were fitted to the forces in 118 randomly displaced supercells, with Born charges found by perturbation theory with r²SCAN.", "The strongest bonds set the cubic forces' share, which says little of a loosely held atom.", "The carriers' medians are weighted by the heat that each mode carries, and that of the free path needn't be the product of the other two. These medians follow whichever modes still carry the heat, so more scattering can raise them.", "Branches are counted from the lowest at each wavevector.", "The phonons' mesh has 810 wavevectors, and a listed mode's share of the heat is that of all its equivalent wavevectors together. The modes nearest Γ also stand for the longer waves that the mesh misses, so their shares, and those of the lowest frequencies, depend on the mesh.", "Tunnelling between branches is in the conductivity, and is left out of the shares of the heat and of the medians.", "The grains' walls are taken to scatter every phonon. The values by axis within one grain have the bulk crystal's tunnelling.", "Wavevectors q are in the reciprocal axes of the conventional cell.", "The remaining notes are on the crystal's structure and ground state.", "In a wide-gap oxide of Ti, V, Nb, Ta, Mo or W, the gap in r²SCAN is typically 0 to 15% below the measured edge of absorption, by our tests."], "structure": {"origin_choice": 2, "cell": {"a": 5.406, "c": 11.625}, "sites": [["La", "4a", 0, 0.25, 0.125], ["Nb", "4b", 0, 0.25, 0.625], ["O", "16f", 0.1609, 0.0067, 0.7109]], "relaxed_in": "r²SCAN", "starting_structure": "a calculated one from the Materials Project"}, "values": {"conductivity_W_per_m_K": 3.1, "conductivity_by_axis_W_per_m_K": {"a": 3.3, "b": 3.3, "c": 2.6}, "isotopically_pure_conductivity_W_per_m_K": 3.1, "conductivity_in_100_nm_grains_W_per_m_K": 2.6, "conductivity_by_axis_within_one_100_nm_grain_W_per_m_K": {"a": 2.8, "b": 2.8, "c": 2.3}, "frequency_below_which_heat_is_carried_in_100_nm_grains_cm-1": {"50%": 68, "90%": 322}, "percent_of_heat_by_the_lowest_three_branches_in_100_nm_grains": 62, "lattice_thermal_diffusivity_mm2_per_s": 1.3, "isochoric_heat_capacity_MJ_per_m3_K": 2.29, "heat_carriers": {"median_free_path_nm": 8.6, "median_speed_km_per_s": 2.7, "median_lifetime_ps": 2.7, "percent_of_heat_capacity_that_carries_half_the_heat": 1.8}, "frequency_below_which_heat_is_carried_cm-1": {"50%": 57, "90%": 287}, "percent_of_heat_by_frequency_cm-1": {"0 to 50": 43, "50 to 100": 25, "100 to 150": 12, "150 to 200": 5, "200 to 250": 3, "250 to 300": 3, "300 to 350": 3, "350 to 400": 2, "over 400": 4}, "percent_of_heat_by_branch": {"1": 31, "2": 24, "3": 13, "4": 3, "5": 2, "6": 3, "7 to 36": 24}, "modes_that_carry_the_most_heat": [{"branch": 1, "at": "q = (1/9, 0, 0)", "equivalent_wavevectors": 4, "frequency_cm-1": 14, "speed_km_per_s": 6.1, "lifetime_ps": 12, "percent_of_heat": 4.0}, {"branch": 2, "at": "q = (1/9, 0, 1/5)", "equivalent_wavevectors": 8, "frequency_cm-1": 28, "speed_km_per_s": 3.1, "lifetime_ps": 24, "percent_of_heat": 3.4}, {"branch": 1, "at": "q = (1/9, 1/9, 0)", "equivalent_wavevectors": 4, "frequency_cm-1": 20, "speed_km_per_s": 5.6, "lifetime_ps": 13, "percent_of_heat": 3.1}, {"branch": 2, "at": "q = (1/9, 0, 0)", "equivalent_wavevectors": 4, "frequency_cm-1": 17, "speed_km_per_s": 2.5, "lifetime_ps": 34, "percent_of_heat": 2.0}, {"branch": 2, "at": "q = (1/9, 1/9, 1/5)", "equivalent_wavevectors": 8, "frequency_cm-1": 33, "speed_km_per_s": 3.0, "lifetime_ps": 16, "percent_of_heat": 1.9}, {"branch": 1, "at": "q = (1/9, 0, 1/5)", "equivalent_wavevectors": 8, "frequency_cm-1": 18, "speed_km_per_s": 3.5, "lifetime_ps": 11, "percent_of_heat": 1.9}, {"branch": 1, "at": "q = (1/9, 1/9, 1/5)", "equivalent_wavevectors": 8, "frequency_cm-1": 24, "speed_km_per_s": 3.8, "lifetime_ps": 9.4, "percent_of_heat": 1.8}, {"branch": 3, "at": "q = (1/9, 0, 0)", "equivalent_wavevectors": 4, "frequency_cm-1": 40, "speed_km_per_s": 6.1, "lifetime_ps": 5.3, "percent_of_heat": 1.8}], "heat_capacity_weighted_anharmonic_linewidth_percent_of_frequency": 3.3, "cubic_forces_at_classical_thermal_displacements_percent_of_harmonic": 15, "four_phonon_percent_of_heat_carrying_phonons_scattering": 4, "tunnelling_percent_of_conductivity": 14}, "ground_state": {"method": "r²SCAN", "program": "dft", "energy_above_hull_meV_per_atom": 0, "magnetic_order": "none"}, "notes_on_the_results": {"notes": ["The conductivity would be 4% higher without four-phonon scattering, and 3% lower in the relaxation-time approximation.", "Our own correction for the longest sound waves, which phono3py's mesh samples poorly, gives 9% of the conductivity.", "Tunnelling isn't calculated again for the mean values without four-phonon scattering, with one isotope of each element and in grains, but is held at 0.44 W/(m K).", "By the fitted force constants, the lowest optical mode at Γ is 87 cm⁻¹, moving the atoms mostly along c, with 65% of its kinetic energy on Nb, 24% on O and 10% on La; and the lowest mode of the waves that double the cell, at q = (1/2, 0, 1/2), is 40 cm⁻¹, with 42% of its kinetic energy on Nb, 31% on La and 27% on O.", "A separate calculation of its harmonic spectrum, by frozen waves, found no imaginary mode at its own wavevectors."]}, "run_times": {"this_property": ["Drawing of randomly displaced supercells: 2 s on 4 vCPUs (AMD EPYC).", "r²SCAN single point, 102 runs: from 8 s (36 atoms, 4 k-points) to 36 s (48 atoms, 2×2×2 k-mesh) on 4 vCPUs (AMD EPYC), summing to 37 min.", "r²SCAN single point, 20 runs: from 9 s (60 atoms, 6 k-points) to 18 s (60 atoms, 2×2×2 k-mesh) on 16 vCPUs (AMD EPYC), summing to 3.9 min.", "r²SCAN DFPT permittivity and Born charges with their ground state (12 atoms, 75 k-points, further k-points of its own for the field's response): 6 s on 16 vCPUs (AMD EPYC).", "phono3py and FourPhonon, phonon Boltzmann transport with three-phonon scattering and randomly sampled four-phonon processes, after a fit of force constants to given forces (12 atoms, 810 three-phonon q-points): 4.2 min on 16 vCPUs (AMD EPYC).", "Together these used 4.7 vCPU-hours."]}}